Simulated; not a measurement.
{"step": "SiI* + H* → HI* + Si*", "face": "NiSi(111)", "about": "Part of a network of reactions for the thermal atomic layer deposition of NiSi on itself. The slab was cut from the crystal at rev-vdW-DF2's lattice (a = 5.156, b = 3.364, c = 5.600 Å), and is 8.2 Å thick, with its lowest 57% of atoms held and Ni and Si outermost. In rev-vdW-DF2 it had the lowest surface energy, by only 1 to 3%, of 39 endings of 9 low-index faces that aren't polar, each in its smallest cell, at chemical potentials midway between those of the film's equilibria with its two neighbouring solids. In rev-vdW-DF2's tests of this slab with Cl, CO and an adatom, a finer k-mesh than the energies' moved an energy of adsorption by up to 0.01 eV (0.8%), a wider cell (where the site was the same) by 0.009 eV (0.7%), and more held layers by 0.03 eV (2.3%), where the percentages are of those energies' mean size.", "method": "Plane-wave PAW DFT in our DFT code. rev-vdW-DF2 made the structures and vibrations, from starts that learned potentials proposed, and r²SCAN+rVV10, optB88-vdW and RPBE are single points on those structures. optB88-vdW is close kin to rev-vdW-DF2, so their agreement shows little, and RPBE has no dispersion, so it binds large fragments too weakly. A star marks what is adsorbed. Each fragment is alone in its cell on a clean face, where a film that grows is crowded and rough. Energies are electronic, with no zero-point energy unless they say so. The slab is Ni42Si48, with its lowest 51 atoms held, in a cell of 1.16 nm² by 25 Å, with a dipole correction. Its k-mesh is 2×2 shifted for structures and 3×3 shifted for energies, which are extrapolated from a Gaussian smearing of 0.2 eV. Each energy had a search for lower electronic states. rev-vdW-DF2's also tested for a magnet, and the other methods have spin only where it found one. Wavenumbers are with the slab held still, so by the reduced mass the stretch of a bond to one of its atoms is too low, by up to about half where that atom is much the lighter. Reactants and products are each at their lowest found, and apart, from runs that aren't among those timed here. Atoms count as bonded within 1.22 times the sum of their covalent radii plus 0.1 Å, and hollows of different stacking aren't told apart.", "search": "The learned potential PET-MAD began 18 scans and 40 guesses with the bonds half made, and refined the lowest, which it also tried at 24 other places. Another learned potential climbed from 32 copies of the lowest tops. DFT tried 3 of the lowest paths, and a lower one may exist. Moves between sites and conformers are taken to be faster than the step. One calculator jumped between all these structures, which is the likely cause of any warning on its trajectory's energy.", "known_errors": ["Against 15 barriers of small molecules on Ru, Rh, Ir and NiAl, derived from measurements (three are those of functionals that match molecular beams, one of them RPBE), the mean absolute error was 0.41 eV (46% of the mean size) in rev-vdW-DF2, 0.50 (55%) in r²SCAN+rVV10, 0.35 (39%) in optB88-vdW and 0.16 (18%) in RPBE. On average rev-vdW-DF2 put the 7 from the gas 0.56 eV (77%) too low, the 5 splittings on the surface 0.29 eV (31%) too low and the 3 recombinations 0.28 eV (22%) too high. In rev-vdW-DF2, 29 differences between them of over 0.2 eV (0.87 on average) were 58% off, and 86% had the right sign. So rev-vdW-DF2 missed our pass mark (0.2 eV and 25%, with differences under 50% off and 85% right in sign). RPBE met it. Trends between faces are barely tested. No measured case had a halogen, a precursor or a large ligand, or was on Mo or a silicide.", "A random 162 steps were searched again on PET-MAD alone, about three times as hard and from another seed. In rev-vdW-DF2 its top was over 0.1 eV lower (about 14% of a typical barrier) in 24, and that much higher in 11. Only 10 of the lower ones were converged saddles that lead to the products, and those were at most 0.5 eV lower.", "As a test of the program alone, VASP made r²SCAN+rVV10 single points on the same structures for 1099 steps of smaller fragments without spin. Its barriers differed from our DFT code's by a mean 0.004 eV (0.6% of their mean size), and by at most 0.03."], "outcome": "The top is a saddle that was converged on DFT's forces, with a negative curvature along its mode. DFT relaxations from its two sides gave the structures before and after it. Those could stop at 0.05 eV/Å, so either may be a shelf and no true minimum.", "top_above_the_reactants_eV": {"rev-vdW-DF2": 1.61, "r²SCAN+rVV10": 1.87, "optB88-vdW": 1.67, "RPBE": 1.7, "range": "0.26 eV, 15% of their mean size (0.26 eV without RPBE)"}, "reaction_energy_eV": {"rev-vdW-DF2": 1.52, "r²SCAN+rVV10": 1.73, "optB88-vdW": 1.56, "RPBE": 1.57, "range": "0.21 eV, 13% of their mean size (0.21 eV without RPBE)", "signs": "agree"}, "rates": {"about": "By transition-state theory, at kT/h over the highest in free energy of the top and the two sides, with no tunnelling, diffusion or count of equivalent paths. Where two fragments meet, a constant is per site, and is to be multiplied by both coverages. The adsorbate's atoms vibrate harmonically on a rigid slab, with imaginary modes and those under 50 cm⁻¹ raised to that, which understates the entropy of what is loosely bound.", "°C": [200, 300, 400], "forward": {"rev-vdW-DF2_zero_point_change_to_the_top_eV": -0.1, "rev-vdW-DF2_prefactor_over_the_top_at_300_°C_per_s": "4.6e+12", "log10_rate_constant_per_s": {"rev-vdW-DF2": [-3.5, -0.6, 1.4], "r²SCAN+rVV10": [-6.3, -2.9, -0.6], "optB88-vdW": [-4.1, -1.1, 1.0], "RPBE": [-4.5, -1.4, 0.7], "range": [2.8, 2.3, 2.0], "range_without_RPBE": [2.8, 2.3, 2.0]}}, "backward": {"rev-vdW-DF2_zero_point_change_to_the_top_eV": -0.05, "rev-vdW-DF2_prefactor_over_the_top_at_300_°C_per_s": "6.6e+11", "log10_rate_constant_per_s": {"rev-vdW-DF2": [11.5, 11.5, 11.6], "r²SCAN+rVV10": [10.9, 11.1, 11.2], "optB88-vdW": [11.3, 11.4, 11.4], "RPBE": [11.0, 11.2, 11.2], "range": [0.6, 0.4, 0.4], "range_without_RPBE": [0.6, 0.4, 0.4]}}}, "in_rev-vdW-DF2": {"apart": {"SiI*": "Si to 2 Ni and 3 Si", "H*": "H to 1 Si", "HI*": "no bond to the slab", "Si*": "Si to 2 Ni and 3 Si"}, "along_the_path": {"before": {"eV_against_the_top_on_the_structures_mesh": -0.78, "parting_Si1–I2_Å": 2.51, "forming_I2–H3_Å": 3.29, "bonded": "Si to 2 Ni and 3 Si; H to 1 Ni and 1 Si"}, "top": {"eV_against_the_top_on_the_structures_mesh": 0.0, "parting_Si1–I2_Å": 3.29, "forming_I2–H3_Å": 1.79, "bonded": "Si to 2 Ni and 3 Si"}, "after": {"eV_against_the_top_on_the_structures_mesh": -0.02, "parting_Si1–I2_Å": 3.7, "forming_I2–H3_Å": 1.68, "bonded": "Si to 2 Ni and 3 Si"}}, "at_the_top": {"bonds_to_the_slab_Å": {"Si1–Si(s)": [2.38, 2.38, 2.41], "Si1–Ni(s)": [2.5, 2.58]}, "own_bonds_Å": {"I2–H3": 1.79}, "bader_charge_e": -0.05, "bader_charges_e": {"Si1": 0.08, "I2": -0.12, "H3": -0.01}, "work_function_eV": {"clean": 4.92, "with_it": 5.01}, "d_band_centre_of_the_bonded_atoms_when_clean_eV": -2.1, "largest_move_of_a_slab_atom_Å": 0.31, "wavenumbers_cm-1": "53i 26 28 180 287 293 446 498 814", "structure_Å": "Si1 0.00 0.00 0.58; I2 -0.24 2.37 2.85; H3 -0.85 3.14 1.35; Ni(s) 1.27 0.92 -1.38; Si(s) -0.80 1.84 -0.75; Si(s) -1.11 -1.95 -0.21; Ni(s) -2.45 0.11 -0.23; Si(s) 2.20 -0.79 0.11"}}, "run_times": ["a search for a fragment's poses with the learned potential PET-MAD (92 atoms): 190 s on 16 vCPUs (AMD EPYC).", "a search for a step's saddles with the learned potential PET-MAD (93 atoms): 2,035 s on 16 vCPUs (AMD EPYC).", "rev-vdW-DF2 search for a saddle and its ends in our DFT code, with the learned potential PET-MAD choosing the steps, 2 runs (93 atoms): 650 to 652 s each on 16 vCPUs (AMD EPYC, Intel Xeon).", "rev-vdW-DF2 relaxation of a slab in our DFT code (90 atoms): 40 s on 16 vCPUs (AMD EPYC).", "rev-vdW-DF2 single point on a slab in our DFT code, with a search for lower electronic states, 3 runs (90 to 93 atoms): 27 to 269 s each on 16 vCPUs (AMD EPYC).", "r²SCAN+rVV10 single point on a slab in our DFT code, with a search for lower electronic states, 2 runs (90 to 93 atoms): 126 to 137 s each on 16 vCPUs (AMD EPYC).", "optB88-vdW single point on a slab in our DFT code, with a search for lower electronic states, 2 runs (90 to 93 atoms): 44 to 53 s each on 16 vCPUs (AMD EPYC).", "RPBE single point on a slab in our DFT code, with a search for lower electronic states, 2 runs (90 to 93 atoms): 29 to 57 s each on 16 vCPUs (AMD EPYC, Intel Xeon).", "searches for saddles and their ends with a learned potential, and not DFT (93 atoms): 25 s on one shared H100.", "rev-vdW-DF2 force constants of an adsorbate by finite differences in our DFT code (93 atoms): 720 s on 16 vCPUs (Intel Xeon)."]}